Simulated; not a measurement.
{"formula": "La2Pt2Ga", "space_group": "Cmmm", "property": "relaxed structure and formation energy", "method": {"name": "r²SCAN", "program": "our DFT code", "known_error": "On alloys and other crystals with few anions or none in our tests, it missed measured formation enthalpies by 0.05 eV per atom and volumes by 1.5% on average. Its competing phases and elements may have used any of our builds. Put on one zero, their energies agreed within 0.13 meV per atom in nine of ten, but about one magnetic run in fifty ended in another state."}, "notes": ["The values with spin–orbit coupling rest on a further run, with no atom moved. All the others leave it out. In our tests on six compounds, our DFT code and VASP differed by 0.01 eV per atom on average in the coupling's effect on the formation energy.", "The hull is built from a list of measured and predicted phases of these elements, in the same method. Most of those were relaxed by a learned potential and then loosely by DFT, which in a few left the potential's cell as it was.", "In our tests the cohesive energies of 22 transition metals missed by 0.4 eV per atom on average, and a compound carries its elements' errors in proportion.", "The states at the Fermi level are averaged over about 0.1 eV.", "The formation energy is relative to double hcp La, fcc Pt and α-Ga.", "Our list of phases has no other structure of this formula, so none was compared."], "structure": {"cell": {"a": 4.216, "b": 14.546, "c": 3.941}, "sites": [["La", "4i", 0, 0.131, 0], ["Pt", "4j", 0, 0.3191, 0.5], ["Ga", "2c", 0.5, 0, 0.5]], "relaxed_in": "r²SCAN", "before_relaxation": {"source": "a guess, made by putting other elements into a known structure and scaling its cell", "space_group": "Cmmm", "cell": {"a": 4.067, "b": 15.275, "c": 3.92}, "sites": [["La", "4i", 0, 0.1394, 0], ["Pt", "4j", 0, 0.298, 0.5], ["Ga", "2c", 0.5, 0, 0.5]]}}, "values": {"formation_energy_eV_per_atom": -1.097, "energy_above_hull_meV_per_atom": 86, "cohesive_energy_eV_per_atom": 5.51, "band_gap_eV": 0.0, "states_at_fermi_level_per_eV_per_atom": 0.62, "unenhanced_sommerfeld_coefficient_mJ_per_K2_per_mol_of_atoms": 1.47, "density_g_per_cm3": 10.14, "volume_Å3_per_atom": 24.17, "magnetic_order": "none", "formation_energy_with_spin_orbit_eV_per_atom": -1.065, "band_gap_with_spin_orbit_eV": 0.0, "states_at_fermi_level_with_spin_orbit_per_eV_per_atom": 0.61, "dimensions_of_bonding": 3, "is_polar": false, "nearest_neighbours_Å": {"Pt–Ga": 2.63, "La–Pt": 2.98}, "neighbours": {"La": "6 Pt (4 at 2.98 and 2 at 3.37 Å), 4 Ga at 3.46 Å and 5 La (1 at 3.81, 2 at 3.94 and 2 at 4.05 Å)", "Pt": "1 Ga at 2.63 Å, 2 Pt at 2.91 Å and 6 La (4 at 2.98 and 2 at 3.37 Å)", "Ga": "2 Pt at 2.63 Å (180° apart) and 8 La at 3.46 Å"}, "shortest_distances_of_other_pairs_Å": {"Ga–Ga": 3.94}, "lowest_mixture_of_other_formulas": [{"formula": "LaPtGa", "space_group": "Pnma", "share_of_atoms": 0.6, "formation_energy_eV_per_atom": -1.123, "structure_is_from": "the Materials Project"}, {"formula": "LaPt", "space_group": "Cmcm", "share_of_atoms": 0.4, "formation_energy_eV_per_atom": -1.273, "structure_is_from": "the Materials Project"}], "energy_above_that_mixture_meV_per_atom": 86}, "notes_on_the_results": {"notes": ["DFT reaches this structure both by itself and after a learned potential has taken the relaxation's first steps. No distortion of lower symmetry was looked for, except any that an order of spins or orbitals brings, so the crystal may be unstable against one.", "No lower state came from starting with parallel or opposed spins."]}, "run_times": {"relaxation_and_ground_state": ["The learned potential PET-MAD, first guess at the structure, which DFT may not use (5 atoms): 16 s on 4 vCPUs (AMD EPYC).", "Our DFT code, r²SCAN single point, 12 runs: from 8 s (5 atoms, 288 k-points, light settings) to 23 s (10 atoms, 144 k-points, spin-polarised, light settings) on 4 vCPUs (AMD EPYC), summing to 2.8 min.", "Our DFT code, r²SCAN single point, 2 runs (10 atoms, 144 k-points, spin-polarised, light settings): 11 s each on 16 vCPUs (AMD EPYC).", "Our DFT code, r²SCAN relaxation, 2 runs (5 atoms, 7 steps): 18 s (128 k-points) and 24 s (336 k-points) on 4 vCPUs (AMD EPYC).", "Our DFT code, r²SCAN single point with band energies (5 atoms, 384 k-points, bands at 302 k-points): 18 s on 4 vCPUs (AMD EPYC).", "Our DFT code, r²SCAN single point with density of states (5 atoms, 160 k-points, 1,280-point k-mesh for the density of states): 18 s on 4 vCPUs (AMD EPYC).", "Our DFT code, r²SCAN+SOC single point with density of states (5 atoms, 160 k-points, 1,280-point k-mesh for the density of states): 19 s on 16 vCPUs (AMD EPYC).", "Together these used 28 vCPU-minutes."]}}